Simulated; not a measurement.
{"formula": "C18H18Cl2F4N2Pd", "space_group": "P-1", "property": "band gap", "method": {"name": "HSE06, without phonons or spin–orbit coupling, but for the values that name the coupling", "program": "dft", "known_error": ""}, "notes": ["If this gap lies between the filled and the empty d levels of Pd, excitations within that shell can absorb light far below it.", "Coordinates of k are in the reciprocal axes of the conventional cell."], "caution": "The crystal's structure or ground state is in some doubt; see the notes after the results.", "structure": {"cell": {"a": 7.346, "b": 8.002, "c": 9.126, "alpha": 114.24, "beta": 104.17, "gamma": 95.25}, "sites": [["N", "2i", 0.1862, 0.8327, 0.0194], ["H", "2i", 0.1015, 0.4563, 0.8864], ["H", "2i", 0.1121, 0.0138, 0.2917], ["H", "2i", 0.2435, 0.8986, 0.3985], ["H", "2i", 0.2308, 0.3595, 0.4255], ["H", "2i", 0.3046, 0.9246, 0.8047], ["H", "2i", 0.3652, 0.092, 0.3892], ["H", "2i", 0.3773, 0.6114, 0.1926], ["H", "2i", 0.493, 0.6882, 0.0743], ["H", "2i", 0.449, 0.1772, 0.7026], ["Pd", "1a", 0, 0, 0], ["C", "2i", 0.1495, 0.5122, 0.8092], ["C", "2i", 0.1612, 0.3925, 0.6529], ["C", "2i", 0.2025, 0.7047, 0.8627], ["C", "2i", 0.2465, 0.9686, 0.3186], ["C", "2i", 0.2248, 0.4536, 0.549], ["C", "2i", 0.2832, 0.8418, 0.1617], ["C", "2i", 0.2639, 0.7747, 0.7621], ["C", "2i", 0.2755, 0.646, 0.6095], ["C", "2i", 0.4352, 0.7344, 0.1801], ["Cl", "2i", 0.2539, 0.2513, 0.0941], ["F", "2i", 0.1059, 0.2063, 0.599], ["F", "2i", 0.3392, 0.7107, 0.5117]], "relaxed_in": "r²SCAN+rVV10", "starting_structure": "a measured one from the Crystallography Open Database"}, "values": {"band_gap_eV": 3.89, "gap_type": "indirect, but nearly direct", "valence_top_at": "zone-boundary point k = (0, 0.5, −0.5)", "conduction_bottom_at": "zone-boundary point k = (0, 0, 0.5)", "least_direct_gap_eV": 3.91, "least_direct_gap_at": "zone-boundary point k = (0, 0, 0.5)", "band_gap_with_spin_orbit_eV": 3.83}, "ground_state": {"method": "r²SCAN+rVV10", "program": "dft", "energy_above_hull_meV_per_atom": 235, "band_gap_eV": 2.61, "magnetic_order": "none"}, "notes_on_the_results": {"notes": ["The gap with spin–orbit coupling is HSE06's, less the 0.06 eV that the coupling takes from the gap in r²SCAN on this structure.", "The remaining notes are on the crystal's structure and ground state.", "The crystal's relaxation moved far from the starting structure.", "Its volume ends 8% smaller than in the measured structure from which it began. The calculation leaves out thermal and zero-point expansion."]}, "run_times": {"this_property": ["HSE06 single point with band energies (45 atoms, 3×3×3 k-mesh, bands at 7 k-points): 29 s on 32 vCPUs (Intel Xeon).", "r²SCAN single point, 2 runs (45 atoms): 9 s (3×3×3 k-mesh) and 22 s (96 k-points) on 16 vCPUs (Intel Xeon).", "r²SCAN single point with band energies, 2 runs (45 atoms, 3×3×3 k-mesh): 21 s (bands at 93 k-points) and 28 s (bands at 29 k-points) on 16 vCPUs (Intel Xeon).", "r²SCAN+SOC single point with band energies (45 atoms, 3×3×3 k-mesh, with a search for the band edges over many further k-points): 42 s on 16 vCPUs (Intel Xeon).", "Together these used 48 vCPU-minutes.", "Of these, the runs added for a study of the band edges with spin–orbit coupling (methods run: r²SCAN, r²SCAN+SOC) used 33 vCPU-minutes.", "A calculation may also rest on runs that weren't added for it."]}}